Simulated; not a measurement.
{"formula": "MoB", "space_group": "I4_1/amd", "property": "lattice thermal conductivity", "of": {"temperature_K": 600}, "method": {"name": "the phonons' Boltzmann equation with three-phonon, four-phonon and isotope scattering but none by electrons, and wave-like tunnelling between branches, on forces from r²SCAN", "program": "The DFT code, phono3py 4.13 and FourPhonon 1.3, with our own scripts for the force constants", "known_error": "In our test on six metals, against the lattice's part in published calculations that have the electrons' scattering, three came within 15% and three were about 2 to 4 times too high, and four carbides and nitrides that we checked for their high values were 4 to 9 times too high."}, "notes": ["The conductivity is a mean over directions, for the perfect lattice as it is at 0 K, whether or not that survives to this temperature.", "The force constants were fitted to the forces in 90 randomly displaced supercells, without the long-range forces of Born charges, which need a gap.", "In r²SCAN the crystal has no gap, or one of under 0.1 eV. Heat that electrons carry, which is most of a good metal's, is left out, and so is their scattering of phonons. In our test, InAs, InSb and black phosphorus, whose calculated gaps are under 0.1 eV, came within 13% of their measured conductivities. Cu, TiC and θ-TaN came within 15% of the lattice's part in published calculations that have that scattering, but W was 4 times as high. Al was about 2 to 3.5 times as high as published even without it.", "The strongest bonds set the cubic forces' share, which says little of a loosely held atom.", "The carriers' medians are weighted by the heat that each mode carries, and that of the free path needn't be the product of the other two. These medians follow whichever modes still carry the heat, so more scattering can raise them.", "Branches are counted from the lowest at each wavevector.", "The phonons' mesh has 1,350 wavevectors, and a listed mode's share of the heat is that of all its equivalent wavevectors together. The modes nearest Γ also stand for the longer waves that the mesh misses, so their shares, and those of the lowest frequencies, depend on the mesh.", "Tunnelling between branches is in the conductivity, and is left out of the shares of the heat and of the medians. Tunnelling isn't calculated again for any figure in grains, with one isotope or without four-phonon scattering.", "The grains' walls are taken to scatter every phonon.", "The heat capacity and the diffusivity too are the vibrations' alone.", "The supercells' electrons are smeared by 0.2 eV, which weakens any anomaly that comes from the Fermi surface.", "Wavevectors q are in the reciprocal axes of the conventional cell."], "caution": "Some of these results are doubtful; see the notes after them.", "structure": {"origin_choice": 2, "cell": {"a": 3.115, "c": 16.962}, "sites": [["Mo", "8e", 0, 0.25, 0.0718], ["B", "8e", 0, 0.25, 0.2196]], "relaxed_in": "r²SCAN", "starting_structure": "a measured one from the Crystallography Open Database"}, "values": {"conductivity_W_per_m_K": 21, "conductivity_by_axis_W_per_m_K": {"a": 23, "b": 23, "c": 16}, "isotopically_pure_conductivity_W_per_m_K": 29, "conductivity_in_100_nm_grains_W_per_m_K": 14, "lattice_thermal_diffusivity_mm2_per_s": 5.6, "isochoric_heat_capacity_MJ_per_m3_K": 3.69, "heat_carriers": {"median_free_path_nm": 39, "median_speed_km_per_s": 3.8, "median_lifetime_ps": 11, "percent_of_heat_capacity_that_carries_half_the_heat": 2.2}, "frequency_below_which_heat_is_carried_cm-1": {"50%": 149, "90%": 208}, "percent_of_heat_by_frequency_cm-1": {"0 to 75": 13, "75 to 100": 10, "100 to 125": 10, "125 to 150": 18, "150 to 175": 22, "175 to 200": 15, "200 to 225": 8, "225 to 250": 3, "over 250": 3}, "percent_of_heat_by_branch": {"1": 21, "2": 15, "3": 28, "4": 10, "5": 12, "6": 4, "7 to 24": 10}, "modes_that_carry_the_most_heat": [{"branch": 3, "at": "q = (1/15, 0, 0)", "equivalent_wavevectors": 4, "frequency_cm-1": 58, "speed_km_per_s": 7.9, "lifetime_ps": 36, "percent_of_heat": 3.2}, {"branch": 3, "at": "q = (1/15, 0, 1/3)", "equivalent_wavevectors": 8, "frequency_cm-1": 82, "speed_km_per_s": 8.0, "lifetime_ps": 19, "percent_of_heat": 2.9}, {"branch": 3, "at": "q = (2/15, 1/15, 1/3)", "equivalent_wavevectors": 16, "frequency_cm-1": 138, "speed_km_per_s": 6.6, "lifetime_ps": 16, "percent_of_heat": 2.5}, {"branch": 3, "at": "q = (2/15, 0, 0)", "equivalent_wavevectors": 4, "frequency_cm-1": 112, "speed_km_per_s": 7.1, "lifetime_ps": 38, "percent_of_heat": 1.9}, {"branch": 5, "at": "q = (2/15, 1/15, 2/3)", "equivalent_wavevectors": 16, "frequency_cm-1": 159, "speed_km_per_s": 5.6, "lifetime_ps": 14, "percent_of_heat": 1.5}, {"branch": 5, "at": "q = (1/5, 1/15, 1/3)", "equivalent_wavevectors": 16, "frequency_cm-1": 173, "speed_km_per_s": 4.8, "lifetime_ps": 14, "percent_of_heat": 1.2}, {"branch": 3, "at": "q = (0, 0, 1/3)", "equivalent_wavevectors": 2, "frequency_cm-1": 55, "speed_km_per_s": 8.1, "lifetime_ps": 29, "percent_of_heat": 1.2}, {"branch": 3, "at": "q = (2/15, 1/15, 0)", "equivalent_wavevectors": 8, "frequency_cm-1": 129, "speed_km_per_s": 6.9, "lifetime_ps": 13, "percent_of_heat": 1.1}], "heat_capacity_weighted_anharmonic_linewidth_percent_of_frequency": 0.75, "cubic_forces_at_classical_thermal_displacements_percent_of_harmonic": 16, "four_phonon_percent_of_heat_carrying_phonons_scattering": 5, "tunnelling_percent_of_conductivity": 2}, "ground_state": {"method": "r²SCAN", "program": "dft", "energy_above_hull_meV_per_atom": 0, "magnetic_order": "none"}, "notes_on_the_results": {"notes": ["Its phonons live so long that scattering by electrons, which is left out, may well dominate. So the conductivity may be several times too high, and fall too fast with temperature.", "The conductivity would be 6% higher without four-phonon scattering, and 2% lower in the relaxation-time approximation.", "Our own correction for the longest sound waves, which phono3py's mesh samples poorly, gives 7% of the conductivity.", "A separate calculation of its harmonic spectrum, by frozen waves, found no imaginary mode at its own wavevectors."]}, "run_times": {"this_property": ["Drawing of randomly displaced supercells: 1 s on 4 vCPUs (AMD EPYC).", "r²SCAN single point, 94 runs: from 6 s (24 atoms, 72 k-points) to 67 s (40 atoms, 100 k-points) on 16 vCPUs, summing to 25 min.", "phono3py and FourPhonon, phonon Boltzmann transport with three-phonon scattering and randomly sampled four-phonon processes, after a fit of force constants to given forces (8 atoms, 1,350 three-phonon q-points): 3.9 min on 16 vCPUs (Intel Xeon).", "Together these used 7.7 vCPU-hours."]}}